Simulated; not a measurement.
{"formula": "Sr2Mg", "space_group": "P4/mmm", "property": "orbital make-up of the electronic states", "method": {"name": "r²SCAN, with Löwdin's projections of the states", "program": "our DFT code", "known_error": "In our tests on 61 crystals, our DFT code and VASP agreed within 0.05 eV on a centre and 1 point on a share nine times in ten, but another choice of orbitals often changes a share by 10 to 60% of itself, and typically moves a centre by 0.1 eV, or by 0.3 for an early metal's d and 0.7 for a metal's p."}, "notes": ["Our DFT code projects the states on free atoms' orbitals, made orthogonal by Löwdin's method, and our own script averages over energy, so counts and shares are approximate.", "Densities of states are of both spins, and are converged to about 5%, except beside narrow peaks and in dips. Those at the Fermi level are averaged over about 0.1 eV, so beside a steep edge they take in its tail.", "The rest of the states lies in shells that aren't named, such as most elements' outer s, or in no orbital, as between the atoms. Most metals' empty p shells aren't projected on, so their neighbours' counts and shares take in part of that weight.", "The empty d shell of Sr is projected on for the shares, and not for the counts.", "The d shell of Sr is wide enough to take in part of the neighbours' states, so its weight at the Fermi level can be too high."], "structure": {"cell": {"a": 4.231, "c": 14.587}, "sites": [["Sr", "1a", 0, 0, 0], ["Sr", "1d", 0.5, 0.5, 0.5], ["Sr", "2g", 0, 0, 0.2839], ["Mg", "2h", 0.5, 0.5, 0.1426]], "relaxed_in": "r²SCAN", "starting_structure": "a calculated one from the Alexandria database"}, "values": {"states_at_the_fermi_level_per_eV_per_atom": 1.0, "mean_states_per_eV_per_atom_in_ranges_from_the_fermi_level": {"−1.5 to 0 eV": 0.72, "−0.3 to 0 eV": 1.08, "0 to 0.3 eV": 0.91, "0 to 1.5 eV": 1.01}, "shares_at_the_fermi_level_percent": {"Sr 4d": 69, "the rest": 31}, "states_at_the_fermi_level_per_eV_per_atom_of_its_element": {"Sr 4d": 1.03}}, "ground_state": {"method": "r²SCAN", "program": "our DFT code", "energy_above_hull_meV_per_atom": 28, "magnetic_order": "none"}, "notes_on_the_results": {"notes": ["This analysis names no shell of its elements.", "Within 1.5 eV of the Fermi level the density of states, per eV and atom and averaged over about 0.1 eV, is highest (1.26) at +1.00 eV. Within 1.5 eV of the Fermi level it is lowest (0.38) at the lower end of that range."]}, "run_times": {"this_property": ["Our DFT code, r²SCAN single point with density of states (6 atoms, 243 k-points, 1,280-point k-mesh for the density of states): 28 s on 4 vCPUs (AMD EPYC)."]}}